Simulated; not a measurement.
{"formula": "Ti4Fe3Ni", "space_group": "Pmmm", "property": "electric field gradients and quadrupole couplings", "method": {"name": "r²SCAN", "program": "our DFT code", "known_error": "In our tests on 74 crystals, none a known magnet or with a U, 83 quadrupole couplings lay typically 10% from the measured ones, but small ones can be far off, and in four salts with nearly degenerate d orbitals Fe's Mössbauer splittings were mostly 1.6 to 3 times too large."}, "notes": ["The gradients are for atoms at rest. Vzz is the tensor's principal value of largest size. A coupling is the size of eQVzz/h, for the isotope's tabulated quadrupole moment Q (Stone, IAEA, INDC(NDS)-0833, 2021). A site's number counts its element's sites in the structure's order.", "The gradient at Ni is less sure than the known error says. In our repeats of gradients over 0.3 × 10²¹ V/m² that passed our other checks, our DFT code's and VASP's sizes differed by over a quarter at 17 of 48 sites of Ni and 12 of 44 of Ir, against 4% of all others.", "The gradients are those of the magnetic state, whose order, uneven filling of the orbitals or slight distortion can give a site a gradient or an asymmetry that the structure's symmetry forbids. Where it makes a site's atoms differ, the largest is given. An NQR line leaves out the hyperfine field of that order, which would split it.", "The remaining notes are on the crystal's structure and ground state.", "r²SCAN puts the magnetic metals Cr, Fe and Co too low in energy beside many of their compounds, so one that has been made can seem unstable, most of all where that element is among its competing phases.", "r²SCAN can give a metal moments that are too large, or that the real one lacks, and can choose the wrong order."], "caution": "Some of these results are doubtful; see the notes after them.", "values": {"sites": {"Ti1": {"Vzz_1e21_V_per_m2": -0.49, "asymmetry": 0.49, "Vzz_axis": "along b", "isotope": "49Ti", "quadrupole_coupling_size_MHz": 2.95, "highest_NQR_line_MHz": 0.616}, "Ti2": {"Vzz_1e21_V_per_m2": 1.96, "asymmetry": 0.36, "Vzz_axis": "along b", "isotope": "49Ti", "quadrupole_coupling_size_MHz": 11.7, "highest_NQR_line_MHz": 2.48}, "Ti3": {"Vzz_1e21_V_per_m2": 0.82, "asymmetry": 0.64, "Vzz_axis": "along c", "isotope": "49Ti", "quadrupole_coupling_size_MHz": 4.91, "highest_NQR_line_MHz": 1.01}, "Fe1": {"Vzz_1e21_V_per_m2": 0.35, "asymmetry": 0.8}, "Fe2": {"Vzz_1e21_V_per_m2": -1.08, "asymmetry": 0.06}, "Ni": {"Vzz_1e21_V_per_m2": -0.41, "asymmetry": 0.73, "isotope": "61Ni", "quadrupole_coupling_size_MHz": 1.6, "highest_NQR_line_MHz": 0.871}}}, "structure": {"cell": {"a": 2.996, "b": 4.214, "c": 8.4}, "sites": [["Ti", "1a", 0, 0, 0], ["Ti", "1c", 0, 0, 0.5], ["Ti", "2r", 0, 0.5, 0.2445], ["Fe", "1f", 0.5, 0.5, 0], ["Fe", "2s", 0.5, 0, 0.2539], ["Ni", "1h", 0.5, 0.5, 0.5]], "relaxed_in": "r²SCAN", "starting_structure": "a calculated one from the Alexandria database"}, "ground_state": {"method": "r²SCAN", "program": "our DFT code", "energy_above_hull_meV_per_atom": 17, "magnetic_order": "ferrimagnetic"}, "notes_on_the_results": {"notes": ["At Fe1, Fe2 and Ni, a coarser mesh of k-points may change the gradient by up to a quarter, or by 0.04 × 10²¹ V/m² where it is small.", "Where the asymmetry is near 1, Vzz's sign and axis say little."]}, "run_times": {"this_property": ["Our DFT code, r²SCAN single point with electric field gradients, 2 runs (8 atoms, spin-polarised): 73 s (1,760 k-points) and 2.5 min (3,640 k-points) on 16 vCPUs (AMD EPYC)."]}}